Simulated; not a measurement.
{"formula": "Pt5Zn2Sn", "space_group": "Pbam", "property": "plasma frequency and Fermi velocity", "method": {"name": "r²SCAN", "program": "The DFT code and BoltzTraP2 26.3.1", "known_error": "In our tests on 28 metals, its plasma frequencies missed the measured ones by 13% in the median and were mostly too high, most of all in the magnets Fe and FeSn, at 1.7 and 2.6 times the measured."}, "notes": ["BoltzTraP2 interpolated the bands from 1012 irreducible k-points. The sums over the Fermi surface are at 300 K, without spin–orbit coupling. The plasma frequency is Drude's, unscreened. All electrons are taken to have one mean free path λ, which isn't calculated. Correlations that make electrons heavier are left out."], "structure": {"cell": {"a": 5.594, "b": 10.974, "c": 4.022}, "sites": [["Pt", "2a", 0, 0, 0], ["Pt", "4g", 0.0477, 0.2574, 0], ["Pt", "4h", 0.2239, 0.6163, 0.5], ["Zn", "4h", 0.1898, 0.8581, 0.5], ["Sn", "2c", 0, 0.5, 0]], "relaxed_in": "r²SCAN", "starting_structure": "a calculated one from the Alexandria database"}, "values": {"plasma_frequency_eV": 2.88, "rms_fermi_velocity_1e5_m_per_s": 5.45, "resistivity_times_mean_free_path_1e-16_ohm_m2": 34.3, "lowest_plasma_frequency_eV": 2.68, "highest_plasma_frequency_eV": 3.17, "resistivity_times_mean_free_path_along_best_axis_1e-16_ohm_m2": 28.8, "resistivity_times_mean_free_path_along_worst_axis_1e-16_ohm_m2": 38.2}, "ground_state": {"method": "r²SCAN", "program": "dft", "energy_above_hull_meV_per_atom": 18, "magnetic_order": "none"}, "notes_on_the_results": {"notes": ["The plasma frequency is 3.17 eV along b, 2.78 along a and 2.68 along c, with a root mean square of 2.88. On their own k-mesh, these sums have 0.17 states per eV and atom at the Fermi level.", "The resistivity times λ is 28.8 × 10⁻¹⁶ Ω m² along b, 37.8 along a and 38.2 along c, with a harmonic mean of 34.3."]}, "run_times": {"this_property": ["r²SCAN single point with band energies, 8 runs (16 atoms, 180 k-points): from 10 s (bands at 64 k-points) to 50 s (bands at 506 k-points) on 16 vCPUs, summing to 3.8 min.", "BoltzTraP2, band interpolation and Boltzmann transport, 4 runs (16 atoms): from 4 s (7 bands, 64 irreducible k-points) to 10 s (8 bands, 1,012 irreducible k-points) on 4 vCPUs (AMD EPYC), summing to 22 s.", "Together these used 62 vCPU-minutes."]}}